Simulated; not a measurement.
{"formula": "AlH3", "space_group": "Pnnm", "property": "relaxed structure and formation energy", "method": {"name": "r²SCAN", "program": "dft", "known_error": "On compounds other than oxides and halides in our tests, it missed measured formation enthalpies by 0.06 eV per atom and volumes by 1.6% on average. Its competing phases and elements may have used any of our builds. Put on one zero, their energies agreed within 0.13 meV per atom in nine of ten, but about one magnetic run in fifty ended in another state."}, "notes": ["The hull is built from a list of measured and predicted phases of these elements, in the same method. Most of those were relaxed by a learned potential and then loosely by DFT, which in a few left the potential's cell as it was.", "The formation energy leaves out zero-point energy, which matters with so much hydrogen.", "A label such as Al1 counts that element's sites, in the structure's order.", "The formation energy is relative to fcc Al and H₂ molecules.", "A real form can lie above another if it is made at high pressure or temperature. DFT can also misrank two forms, as r²SCAN puts rutile above anatase, and hcp Co above bcc.", "The gap in r²SCAN is typically 20 to 30% too narrow, by our tests."], "structure": {"cell": {"a": 5.383, "b": 7.342, "c": 5.753}, "sites": [["Al", "2a", 0, 0, 0], ["Al", "4g", 0.2882, 0.4138, 0], ["H", "2c", 0, 0.5, 0], ["H", "4g", 0.1768, 0.1982, 0], ["H", "4g", 0.4009, 0.6377, 0], ["H", "8h", 0.2017, 0.9148, 0.2017]], "relaxed_in": "r²SCAN", "before_relaxation": {"source": "a measured one from the Crystallography Open Database", "space_group": "Pnnm", "cell": {"a": 5.381, "b": 7.356, "c": 5.775}, "sites": [["Al", "2a", 0, 0, 0], ["Al", "4g", 0.2874, 0.4151, 0], ["H", "2c", 0, 0.5, 0], ["H", "4g", 0.125, 0.2225, 0], ["H", "4g", 0.4064, 0.6302, 0], ["H", "8h", 0.2378, 0.9223, 0.1912]]}}, "values": {"formation_energy_eV_per_atom": -0.054, "energy_above_hull_meV_per_atom": 15, "cohesive_energy_eV_per_atom": 2.7, "band_gap_eV": 3.86, "gap_is_direct": false, "least_direct_gap_eV": 4.01, "density_g_per_cm3": 1.31, "volume_Å3_per_atom": 9.47, "magnetic_order": "none", "dimensions_of_bonding": 3, "is_polar": false, "nearest_neighbours_Å": {"Al–H": 1.68}, "neighbours": {"Al1": "6 H (4 at 1.71 and 2 at 1.74 Å) [AlH₆ octahedron, angles 86 to 94°]", "Al2": "6 H at 1.68 to 1.75 Å and 1 Al at 2.61 Å [AlH₆ octahedron, angles 82 to 98°]", "H1": "2 Al at 1.68 Å (180° apart)", "H2": "2 Al at 1.69 and 1.74 Å (168° apart)", "H3": "2 Al at 1.72 and 1.75 Å (98° apart)", "H4": "2 Al at 1.71 and 1.72 Å (134° apart)"}, "lowest_mixture_of_other_formulas": [{"formula": "H2", "share_of_atoms": 0.75}, {"formula": "Al", "share_of_atoms": 0.25}], "energy_above_that_mixture_meV_per_atom": -54}, "measured": ["Measured at 293 K: a = 5.381 Å, b = 7.356 Å and c = 5.775 Å (Yartys et al., Inorganic Chemistry, 2006; COD 4307206). The relaxed volume is 0.5% smaller. In the measured cell, the relaxed fractional coordinates put every atom but H within 0.01 Å of its measured place, and every H within 0.34 Å. A measured place of H is often rough, above all where it was found with X-rays, which hardly see H and put it too near the atom that it is bonded to.", "Measured on AlH3 (R-3c): cohesive energy 2.67 eV per atom.", "Measured on AlH3 (α, R-3c): density 1.477 g/cm³.", "Measured: formation enthalpy -7.1 kJ/mol (powder, DSC).", "Measured on AlH3 (R-3c): optical gap 3.72 eV (powder, UV-vis diffuse reflectance absorption edge).", "Measured: volume 9.52 Å³/atom (293 K, diffraction)."], "notes_on_the_results": {"notes": ["DFT reaches this structure both by itself and after a learned potential has taken the relaxation's first steps. No distortion of lower symmetry was looked for, except any that an order of spins or orbitals brings, so the crystal may be unstable against one.", "Through its 6 H, Al1 shares corners with 6 Al (Al–H–Al 134 to 168°). Through its 6 H, Al2 shares an edge with 1 Al, and corners with 4 Al (Al–H–Al 134 to 180°).", "The crystal lies 15 meV per atom above another structure of this formula, one from the Materials Project in space group R-3c. That structure has a formation energy of −0.068 eV per atom and 8.4 Å³ per atom, and is listed with 8 atoms in its primitive cell. On its own mesh of k-points, that structure's gap is 3.0 eV in r²SCAN. The Materials Project or the COD lists a sample in that space group.", "No moments survive from a start with parallel spins.", "The band gap is indirect, from a point near k = (0.44, 0, 0) to a point near k = (0.27, 0, 0). At their nearest, the two edges' k-points lie 0.20 Å⁻¹ apart. The least direct gap lies at a point near k = (0.33, 0, 0). Here k is in the reciprocal axes of the conventional cell."]}, "run_times": {"relaxation_and_ground_state": ["r²SCAN single point, 3 runs (24 atoms): from 8 s (54 k-points, spin-polarised) to 12 s (180 k-points) on 4 vCPUs (AMD EPYC), summing to 29 s.", "r²SCAN relaxation (24 atoms, 54 k-points, 5 steps): 6 s on 16 vCPUs (AMD EPYC).", "r²SCAN relaxation (24 atoms, 36 k-points, 5 steps): 8 s on 4 vCPUs (AMD EPYC).", "r²SCAN single point with band energies (24 atoms, 54 k-points, bands at 73 k-points): 6 s on 16 vCPUs (AMD EPYC).", "r²SCAN single point with band energies, 2 runs (24 atoms, 54 k-points): 8 s (bands at 12 k-points) and 8 s (bands at 14 k-points) on 4 vCPUs (AMD EPYC).", "Together these used 6.7 vCPU-minutes."]}}